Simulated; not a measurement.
{"material": "amorphous Ta₄₃Hf₃₂Zr₂₅ oxide", "family": "amorphous high-κ oxides", "design": {"base": "Ta", "second": "Zr", "second_percent": 25, "third": "Hf", "third_percent": 32, "fourth": null, "fourth_percent": 0, "nitrogen": 0}, "nominal_atomic_percent": {"Hf": 9.95, "O": 68.9, "Ta": 13.37, "Zr": 7.78}, "method": "One cell of this glass, which learned potentials quenched from the melt and DFT then relaxed. One cell's values scatter about the glass's. Springs kept the hot anions from pairing. So fast a quench leaves more disorder than a real glass has, and the composition may really crystallise or unmix. VASP then calculated the cells in r²SCAN+rVV10 at one k-point, without spin. A cell counts as relaxed if no force is over 0.15 eV/Å. A learned potential proposes how the ions follow a strain or a field, and directions in which it slides are pinned. That can leave one cell's modulus a fifth too high. The moduli are Voigt's averages, an upper bound. Neighbours are counted within 1.32 times the cation's usual distance to its three nearest anions, and their means are over the cations. The mean bond length averages each kind of bond's median. The formation energy is from the elements' crystals and molecules, whose runs had their own cutoff and k-meshes, with no correction. The electrons' responses are plain r²SCAN's. The spectrum is of independent electrons on a finer mesh, with the empty bands raised by HSE06's shift. Tauc's line is fitted where α is 30,000 to 200,000 per cm, and no gap is given where it ends well below the cells' lowest transitions. The index is at 633 nm, from ε∞ in a finite field, with that spectrum's dispersion.", "check_against_measurements": {"summary": "Against measurements on dense films and bulk glasses of oxides and oxynitrides, this method's mean error, and its root-mean-square error in a change, were: density 1% low and 5% (45 cases); Young's modulus 18% low and 21% (29 cases); index 1% high and 3% (34 cases); dielectric constant κ 3% low and 37% (76 cases); Tauc gap 13% low and 23% (31 cases, and 1 with no value). Over amorphous materials of all sorts, they were 1% high and 2% for 50 bond lengths, and 1% high and 13% for 53 coordination numbers. No formation energy or thermal conductivity was compared.", "properties": {"density": {"bar": "met", "least_change_taken_as_resolved": "12%"}, "Young's modulus": {"bar": "missed, with an error in a change of 21% (23% among films), against a bar of 11% and 64% for predicting no change", "least_change_taken_as_resolved": "26%"}, "refractive index": {"bar": "missed, with an error in a change of 4.1% among films, against a bar of 3.5% and 19% for predicting no change", "least_change_taken_as_resolved": "7%"}, "dielectric constant κ": {"bar": "missed, with an error in a change of 37% (45% among films), against a bar of 15% and 90% for predicting no change", "least_change_taken_as_resolved": "57%"}, "Tauc gap": {"bar": "missed, with an error in a change of 23%, against a bar of 9% and 39% for predicting no change", "least_change_taken_as_resolved": "26%"}, "mean bond length": {"bar": "missed, with an error in a change of 2.7% among films, against a bar of 2% and 22% for predicting no change", "least_change_taken_as_resolved": "4%"}, "mean coordination number": {"bar": "missed, with an error in a change of 13% (15% among films), against a bar of 10% and 69% for predicting no change", "least_change_taken_as_resolved": "17%"}}}, "atoms_in_the_cell": {"Hf": 10, "O": 71, "Ta": 14, "Zr": 8}, "density_g_per_cm3": 7.477, "youngs_modulus_gpa": 93.335, "mean_coordination": 6.188, "mean_bond_length_angstrom": 2.044, "formation_energy_ev_per_atom": -3.363, "static_dielectric_constant": 18.216, "refractive_index": 2.091, "tauc_gap_ev": 4.9, "bulk_modulus_gpa": 87.691, "shear_modulus_gpa": 35.284, "electronic_dielectric_constant": 4.219, "hse06_gap_between_levels_at_gamma_ev": 4.929, "failures": [], "structure_from_the_learned_potential": {"cubic_cell_side_angstrom": 11.222, "positions_angstrom": {"Hf": [[3.986, 10.874, 7.792], [8.998, 3.818, 5.289], [0.403, 2.229, 6.603], [2.571, 6.053, 2.232], [10.05, 7.208, 5.951], [7.879, 6.424, 8.12], [6.75, 9.091, 6.282], [3.507, 0.325, 4.438], [8.777, 0.603, 8.184], [3.616, 2.84, 7.239]], "O": [[1.973, 5.772, 0.205], [4.278, 10.009, 3.326], [6.417, 10.463, 1.261], [2.014, 10.302, 7.636], [8.193, 0.611, 3.55], [5.416, 4.009, 9.982], [10.424, 1.784, 9.169], [8.894, 1.121, 0.923], [7.95, 2.583, 8.712], [11.02, 0.282, 7.018], [3.633, 1.073, 6.289], [8.513, 3.177, 3.157], [7.003, 6.653, 9.989], [0.001, 8.76, 6.301], [4.838, 3.693, 5.962], [9.781, 5.558, 4.273], [8.474, 9.121, 10.655], [9.594, 7.653, 8.193], [10.701, 10.57, 4.417], [9.822, 4.882, 1.333], [5.483, 8.239, 0.195], [2.778, 3.924, 8.833], [1.818, 1.67, 8.127], [5.773, 8.003, 2.945], [1.815, 4.469, 3.425], [7.978, 3.521, 0.23], [5.326, 7.563, 5.546], [2.147, 7.017, 4.139], [7.64, 9.341, 4.488], [2.463, 9.76, 4.976], [9.88, 10.306, 8.971], [11.139, 2.495, 1.982], [2.065, 3.36, 5.949], [9.974, 8.08, 3.921], [1.399, 0.984, 4.954], [6.842, 5.343, 4.515], [0.448, 6.536, 1.939], [7.539, 0.365, 9.903], [0.244, 3.751, 7.985], [0.199, 6.768, 9.702], [6.236, 5.495, 7.434], [11.153, 3.927, 10.492], [7.742, 10.739, 6.96], [1.222, 0.98, 10.519], [9.763, 7.101, 0.238], [4.092, 6.634, 9.469], [3.003, 1.696, 2.951], [4.589, 9.561, 9.153], [8.074, 7.352, 6.218], [3.409, 7.882, 2.03], [0.52, 9.304, 10.171], [6.651, 8.19, 8.124], [8.962, 5.145, 9.547], [6.178, 5.499, 1.2], [5.404, 1.683, 0.348], [0.299, 5.969, 6.292], [10.863, 3.079, 4.826], [9.147, 9.838, 1.815], [9.026, 4.912, 7.033], [4.937, 10.013, 6.341], [3.837, 4.642, 1.337], [4.402, 5.898, 3.683], [9.546, 2.427, 6.833], [3.494, 5.903, 6.413], [2.67, 2.986, 11.119], [8.098, 6.664, 2.223], [3.569, 10.49, 0.6], [5.456, 0.814, 4.381], [4.791, 1.505, 8.533], [7.332, 2.744, 5.453], [5.75, 2.971, 2.76]], "Ta": [[9.645, 3.601, 8.605], [5.398, 7.922, 9.606], [9.911, 6.607, 2.748], [9.037, 10.152, 3.63], [10.14, 8.402, 9.859], [1.337, 2.7, 9.776], [0.077, 5.764, 11.208], [6.186, 6.22, 2.911], [0.814, 10.314, 5.802], [4.654, 9.446, 1.467], [7.998, 10.677, 0.372], [9.299, 2.876, 1.5], [5.322, 5.536, 5.855], [6.809, 1.917, 3.896]], "Zr": [[1.897, 5.4, 5.409], [4.181, 2.646, 1.503], [6.215, 2.212, 9.867], [3.697, 4.872, 10.399], [0.606, 11.008, 9.052], [1.143, 2.589, 3.508], [7.948, 5.6, 0.232], [3.879, 8.14, 4.197]]}}, "structure_relaxed_by_dft": {"cubic_cell_side_angstrom": 11.115, "positions_angstrom": {"Hf": [[3.904, 10.885, 7.799], [9.067, 3.803, 5.171], [0.534, 2.202, 6.504], [2.239, 6.235, 2.341], [9.933, 7.043, 5.783], [7.814, 6.428, 7.995], [6.634, 9.038, 6.151], [3.551, 0.298, 4.576], [8.817, 0.617, 7.912], [3.676, 3.022, 7.225]], "O": [[1.875, 5.522, 0.325], [4.431, 9.866, 3.486], [6.365, 10.103, 1.443], [1.946, 10.251, 7.631], [7.988, 0.646, 3.432], [5.494, 3.934, 9.73], [10.407, 1.75, 9.135], [8.89, 1.067, 0.837], [7.993, 2.597, 8.454], [10.905, 0.31, 6.979], [3.589, 1.187, 6.33], [8.473, 3.148, 3.017], [6.921, 6.663, 9.86], [0.0, 8.58, 6.184], [4.97, 3.479, 5.8], [9.561, 5.565, 4.101], [8.249, 9.15, 10.518], [9.489, 7.632, 8.156], [10.461, 10.484, 4.418], [9.684, 4.848, 1.275], [5.185, 8.085, 0.253], [2.899, 3.911, 9.022], [1.894, 1.74, 8.119], [5.457, 7.654, 2.84], [1.704, 4.51, 3.392], [8.019, 3.38, 0.023], [5.175, 7.447, 5.645], [1.926, 7.09, 4.276], [7.313, 9.251, 4.27], [2.417, 9.666, 4.98], [9.826, 10.195, 8.793], [0.03, 2.472, 1.882], [2.14, 3.286, 5.798], [9.662, 8.046, 3.819], [1.404, 0.931, 4.933], [6.48, 5.122, 4.173], [0.249, 6.644, 1.874], [7.593, 0.355, 9.58], [0.402, 3.733, 7.948], [0.217, 6.888, 9.713], [6.309, 5.356, 7.256], [11.048, 3.876, 10.392], [7.77, 10.626, 6.708], [1.477, 1.069, 10.507], [9.505, 7.075, 0.292], [4.06, 6.503, 9.427], [3.055, 1.549, 2.998], [4.488, 9.543, 9.165], [7.987, 7.36, 6.101], [3.087, 8.072, 2.15], [0.41, 9.398, 10.317], [6.512, 8.15, 8.005], [8.96, 5.177, 9.412], [5.972, 5.158, 0.776], [5.991, 1.226, 0.261], [0.283, 5.763, 6.135], [10.85, 2.985, 4.701], [8.98, 9.798, 1.728], [9.053, 4.969, 6.893], [4.8, 10.001, 6.294], [3.91, 5.358, 1.641], [4.035, 5.849, 4.001], [9.622, 2.474, 6.754], [3.517, 5.344, 6.675], [3.077, 2.954, 0.18], [7.678, 6.387, 2.083], [3.774, 10.827, 0.967], [5.471, 0.874, 4.459], [4.789, 1.55, 8.506], [7.421, 2.776, 5.375], [5.57, 2.742, 2.47]], "Ta": [[9.686, 3.598, 8.53], [5.293, 7.865, 9.516], [9.504, 6.661, 2.543], [8.809, 10.052, 3.541], [9.956, 8.453, 9.811], [1.502, 2.792, 9.749], [0.029, 5.748, 11.107], [5.621, 5.832, 2.594], [0.724, 10.199, 5.742], [4.61, 9.3, 1.628], [7.733, 10.725, 0.311], [9.317, 2.823, 1.395], [5.27, 5.372, 5.738], [6.715, 2.017, 3.822]], "Zr": [[1.973, 5.332, 5.376], [4.238, 1.686, 1.252], [6.392, 2.2, 9.666], [4.031, 4.873, 10.677], [0.617, 10.996, 9.084], [1.272, 2.559, 3.419], [7.827, 5.455, 0.103], [3.764, 8.084, 4.329]]}}, "run_times": ["melt and quench on the learned potential PET-MAD-S 1.6 (with VASP's single points, to correct its pressure), 6 runs (96 to 103 atoms): 4,029 to 6,722 s each on 4 vCPUs (AMD EPYC, Intel Xeon).", "r²SCAN+rVV10 relaxation in VASP, 6 runs (96 to 103 atoms): 445 to 1,530 s each on 16 vCPUs (AMD EPYC, Intel Xeon).", "r²SCAN response to a field in VASP, 4 runs (96 to 103 atoms): 1,024 to 2,155 s each on 16 vCPUs (AMD EPYC, Intel Xeon).", "r²SCAN+rVV10 force constants in VASP, 4 runs (96 to 103 atoms): 440 to 1,341 s each on 16 vCPUs (AMD EPYC, Intel Xeon).", "r²SCAN+rVV10 elastic constants in VASP, 6 runs (96 to 103 atoms): 1,054 to 2,080 s each on 16 vCPUs (AMD EPYC).", "HSE06 levels in VASP, 4 runs (96 to 103 atoms): 179 to 335 s each on 16 vCPUs (AMD EPYC, Intel Xeon).", "r²SCAN optical spectrum in VASP, 4 runs (96 to 103 atoms): 684 to 1,041 s each on 16 vCPUs (AMD EPYC, Intel Xeon)."]}